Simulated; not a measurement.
{"formula": "AlI3", "space_group": "P2_1/c", "property": "orbital make-up of the electronic states", "method": {"name": "r²SCAN+rVV10, with Löwdin's projections of the states", "program": "our DFT code", "known_error": "In our tests on 61 crystals, our DFT code and VASP agreed within 0.05 eV on a centre and 1 point on a share nine times in ten, but another choice of orbitals often changes a share by 10 to 60% of itself, and typically moves a centre by 0.1 eV, or by 0.3 for an early metal's d and 0.7 for a metal's p."}, "notes": ["Our DFT code projects the states on free atoms' orbitals, made orthogonal by Löwdin's method, and our own script averages over energy, so counts and shares are approximate.", "A shell's centre is the mean energy of the middle 80% of its filled states, over all its element's atoms, and its marks are the means around their 10% and 90% points. Its count includes its share of the bonds, so a formally empty shell has one too.", "Energies are from the valence-band top, and states are counted down to −17 eV. A shell may have gaps between its marks, so its centre is a mean and needn't be a level. Weight in a distant band can pull a mark far out, and the centre too.", "The shares of the highest filled and the lowest empty state are means over any states that are degenerate with them. Those within 0.3 eV can differ, since a flatter band nearby can outweigh that state.", "These states are calculated without spin–orbit coupling, which would split I 5p.", "The remaining notes are on the crystal's structure and ground state.", "In a crystal of molecules, the gap in r²SCAN+rVV10 was typically 35 to 45% narrower than by G₀W₀ in our tests.", "With spin–orbit coupling a gap in r²SCAN+rVV10 is usually too narrow, so it needn't be nearer the real one than the gap without."], "caution": "Some of these results are doubtful; see the notes after them.", "structure": {"cell": {"a": 9.568, "b": 6.048, "c": 11.899, "beta": 107.98}, "sites": [["Al", "4e", 0.1952, 0.0017, 0.0484], ["I", "4e", 0.0008, 0.7299, 0.3817], ["I", "4e", 0.3291, 0.2468, 0.4526], ["I", "4e", 0.3314, 0.7479, 0.7108]], "relaxed_in": "r²SCAN+rVV10", "starting_structure": "a measured one from the Crystallography Open Database"}, "values": {"filled_shells": {"Al 3p": {"electrons_per_atom": 1.7, "centre_eV": null, "lower_mark_eV": null, "upper_mark_eV": -1.6}, "I 5p": {"electrons_per_atom": 5.2, "centre_eV": -1.55, "lower_mark_eV": -3.8, "upper_mark_eV": -0.3}}, "shares_within_0.3_eV_of_the_valence_band_top_percent": {"I 5p": 98, "Al 3p": 1, "the rest": 1}, "shares_within_0.3_eV_of_the_conduction_band_bottom_percent": {"I 5p": 37, "Al 3p": 11, "the rest": 52}, "shares_of_the_highest_filled_state_percent": {"I 5p": 99, "the rest": 1}, "shares_of_the_lowest_empty_state_percent": {"I 5p": 32, "Al 3p": 21, "the rest": 47}}, "ground_state": {"method": "r²SCAN+rVV10", "program": "our DFT code", "energy_above_hull_meV_per_atom": 0, "magnetic_order": "none"}, "notes_on_the_results": {"notes": ["Part of Al 3p lies far down, among the s bands, which pull its lower mark down to −12.2 eV, and can pull its centre too, which comes out at −5.27 eV, so neither is given as a value.", "The rest of the states lies in shells that aren't named, such as most elements' outer s, or in no orbital, as between the atoms. At the conduction-band bottom it is so large that the named shells are a poor description."]}, "run_times": {"this_property": ["Our DFT code, r²SCAN+rVV10 single point with density of states (16 atoms, 36 k-points, 270-point k-mesh for the density of states): 93 s on 16 vCPUs (Intel Xeon)."]}}